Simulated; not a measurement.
{"guest": "O", "face": "CsCl-type RuSi(110)", "about": "O in place of Si, from the face inwards. That bears on whether it gathers at the face of a growing film of RuSi, or is buried in it. The face was cut from the crystal with a = 2.93 Å, with Ru and Si outermost.", "method": "Plane-wave PAW DFT in VASP 6.6.1, with its usual datasets at 450 eV. rev-vdW-DF2 made the structures, from the proposals of the learned potential PET-MAD. RPBE, BEEF-vdW and r²SCAN+rVV10 are single points on those, with all lengths scaled to each one's own lattice. The face is an ideal one, in a small cell with no other defect, and energies are electronic unless they say otherwise. The slab is Ru36Si36, 10.4 Å thick with its lowest 24 atoms held, in a cell of 0.73 nm² by 23.9 Å. Its k-mesh is 3×3 for structures and 4×4 shifted for energies, which are extrapolated from a Gaussian smearing of 0.2 eV, and have a dipole correction. The slab's runs have no spin, and each state was tested for a magnet from one start in rev-vdW-DF2. Against rev-vdW-DF2's, lengths are +0.6% in RPBE, +0.3% in BEEF-vdW, -0.6% in r²SCAN+rVV10. The guest is counted from H2O less H2, in the gas, and the atom that it replaces from solid Si, which needn't be in equilibrium with this compound.", "search": "One Si atom was replaced in each of 3 of its planes. At each site, PET-MAD relaxed 32 starts up to 1.5 Å off the site, and DFT the lowest one or two that stayed within 2.4 Å of it and left the other atoms on theirs. Any structure in which whole planes of the film had slid was set aside, even if lower, since these values are for the unfaulted film. The guest may be lower between the atoms, on top of the face, or where a neighbour has filled the site, none of which is sought here, and nor is any barrier.", "known_errors": ["Our check against measurements, mostly quoted ones, had only lone atoms in pure metals, with no halogen and only two on a lattice site. It added the interstitials' zero-point energies. For the deepest H's energy against the enthalpy of solution in the bulk, in 14 cases (H), rev-vdW-DF2 was off by a mean 0.11 eV (24% of their mean size), and by 21% in the changes between them, which met our mark. The first figure is 42% in RPBE, 52% in BEEF-vdW and 23% in r²SCAN+rVV10. For the face's state against the deepest, beside the enthalpy of segregation, in 15 cases (C, S, Si and H), rev-vdW-DF2 was off by a mean 0.29 eV (23% of their mean size), and by 56% in the changes between them, which missed our mark. The first figure is 25% in RPBE, 25% in BEEF-vdW and 30% in r²SCAN+rVV10. Those on a lattice site were off by 0.70 eV (50%) and 0.75 eV (79%), against measurements that we had marked beforehand as weak.", "In random samples, the differences between a case's states and tops moved by a mean 0.01 eV (1% of their mean size) and at most 0.10 eV, in 174 cases, with two more k-points each way in rev-vdW-DF2. Lone atoms' formation energies then moved by a mean 0.01 eV (1% of their mean size) and at most 0.14 eV, in 171 cases. The Bader charges' grid wasn't tested.", "Our DFT code, a second code with its own datasets, differed on the energies between states and tops by a mean 0.02 eV (1% of their mean size) and at most 0.14 eV, in 122 cases, and in r²SCAN+rVV10 by a mean 0.02 eV (1% of their mean size) and at most 0.15 eV, in 122 cases. It didn't repeat the formation energies.", "On lattice sites, a larger slab moved those differences in rev-vdW-DF2 by a mean 0.11 eV (13% of their mean size) and at most 0.53 eV, in 18 cases, and the formation energies by a mean 0.09 eV (5% of their mean size) and at most 0.59 eV, in 20 cases.", "Between the atoms, a larger slab moved those differences in rev-vdW-DF2 by a mean 0.08 eV (4% of their mean size) and at most 0.37 eV, in 9 cases, and the formation energies by a mean 0.05 eV (4% of their mean size) and at most 0.20 eV, in 9 cases.", "With three times the starts, on the same potential, 1 of 119 states and 1 of 15 tops were new or over 0.05 eV lower."], "sites": [{"site_under_the_outermost_atoms_Å": 0.0, "the_guest_lies": "beside or over the vacancy, rather than in it", "formation_energy_eV": {"rev-vdW-DF2": 2.15, "RPBE": 2.27, "BEEF-vdW": 1.98, "r²SCAN+rVV10": 2.12, "range": "0.29 eV, 14% of their mean size", "signs": "agree"}, "energy_over_that_at_4.2_Å_eV": {"rev-vdW-DF2": -1.3, "RPBE": -1.58, "BEEF-vdW": -1.64, "r²SCAN+rVV10": -1.43, "range": "0.34 eV, 23% of their mean size", "signs": "agree"}, "in_rev-vdW-DF2": {"move_off_the_site_Å": 1.74, "height_over_the_clean_face's_outermost_atoms_Å": 0.63, "nearest_neighbours_Å": {"Si": [1.66]}, "bader_charge_e": -1.3, "largest_move_of_a_film_atom_Å": 0.33, "it_and_its_neighbours_Å": "O 0.00 0.00 0.63; Si 0.51 -1.51 0.16"}}, {"site_under_the_outermost_atoms_Å": 2.1, "the_guest_lies": "beside or over the vacancy, rather than in it", "formation_energy_eV": {"rev-vdW-DF2": 4.17, "RPBE": 4.53, "BEEF-vdW": 4.29, "r²SCAN+rVV10": 4.3, "range": "0.36 eV, 8% of their mean size", "signs": "agree"}, "energy_over_that_at_4.2_Å_eV": {"rev-vdW-DF2": 0.71, "RPBE": 0.67, "BEEF-vdW": 0.67, "r²SCAN+rVV10": 0.74, "range": "0.07 eV, 10% of their mean size", "signs": "agree"}, "in_rev-vdW-DF2": {"move_off_the_site_Å": 1.6, "height_over_the_clean_face's_outermost_atoms_Å": -2.05, "nearest_neighbours_Å": {"Si": [1.73], "Ru": [2.01, 2.16, 2.17]}, "bader_charge_e": -1.22, "largest_move_of_a_film_atom_Å": 0.4, "it_and_its_neighbours_Å": "O 0.00 0.00 -2.05; Si -0.59 1.63 -2.10; Ru 0.02 -0.09 -0.04; Ru 2.07 0.58 -2.22; Ru -1.98 -0.85 -2.23"}}, {"site_under_the_outermost_atoms_Å": 4.2, "the_guest_lies": "beside or over the vacancy, rather than in it", "formation_energy_eV": {"rev-vdW-DF2": 3.45, "RPBE": 3.85, "BEEF-vdW": 3.62, "r²SCAN+rVV10": 3.55, "range": "0.40 eV, 11% of their mean size", "signs": "agree"}, "in_rev-vdW-DF2": {"move_off_the_site_Å": 1.64, "height_over_the_clean_face's_outermost_atoms_Å": -3.07, "nearest_neighbours_Å": {"Si": [1.72], "Ru": [2.14, 2.14, 2.17, 2.17]}, "bader_charge_e": -1.26, "largest_move_of_a_film_atom_Å": 0.4, "it_and_its_neighbours_Å": "O 0.00 0.00 -3.07; Si -1.14 -0.40 -1.84; Ru 1.63 -1.06 -2.18; Ru 0.59 1.86 -2.19; Ru -1.39 1.13 -4.29; Ru -0.37 -1.75 -4.29"}}], "doubts": ["Some of these results are doubtful; see the notes after them."], "notes_on_the_results": {"doubts": ["The state at 0.0 Å isn't the lowest that was found. A structure with the guest over 2.4 Å from the site lies 0.23 eV lower, in rev-vdW-DF2 on the structures' mesh, and such structures weren't sought for themselves.", "The state at 2.1 Å isn't the lowest that was found. A structure with the guest over 2.4 Å from the site lies 2.30 eV lower, in rev-vdW-DF2 on the structures' mesh, and such structures weren't sought for themselves."]}, "run_times": ["rev-vdW-DF2 single points on a crystal at several volumes in VASP, 2 runs (2 atoms): 370 to 395 s each on 16 vCPUs (AMD EPYC).", "RPBE single points on a crystal at several volumes in VASP, 2 runs (2 atoms): 23 to 31 s each on 16 vCPUs (AMD EPYC).", "BEEF-vdW single points on a crystal at several volumes in VASP, 2 runs (2 atoms): 395 to 431 s each on 16 vCPUs (AMD EPYC).", "r²SCAN+rVV10 single points on a crystal at several volumes in VASP, 2 runs (2 atoms): 89 to 367 s each on 16 vCPUs (AMD EPYC).", "a search with the learned potential PET-MAD, 4 runs (72 atoms): 49 to 81 s each on 16 vCPUs (AMD EPYC, Intel Xeon).", "rev-vdW-DF2 relaxation of a slab in VASP, with the learned potential PET-MAD choosing the steps, 10 runs (72 atoms): 981 to 2,881 s each on 16 vCPUs (AMD EPYC, Intel Xeon).", "rev-vdW-DF2 single point on a slab in VASP, with Bader's charges by critic2, 4 runs (72 atoms): 657 to 897 s each on 16 vCPUs (AMD EPYC, Intel Xeon).", "RPBE, BEEF-vdW and r²SCAN+rVV10 single points on a slab in VASP, 4 runs (72 atoms): 2,912 to 4,983 s each on 16 vCPUs (AMD EPYC).", "rev-vdW-DF2 test for spin in VASP, 4 runs (72 atoms): 1,913 to 4,299 s each on 16 vCPUs (AMD EPYC).", "rev-vdW-DF2 relaxation of a molecule, and its single points in four functionals, in VASP, 2 runs (2 to 3 atoms): 132 to 209 s each on 16 vCPUs (AMD EPYC)."]}